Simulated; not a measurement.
{"formula": "VO(SO4)·5H2O", "space_group": "Pmn2_1", "property": "orbital make-up of the electronic states", "method": {"name": "r²SCAN+U+rVV10 (U = 1 eV on V), with Löwdin's projections of the states", "program": "our DFT code", "known_error": "In our tests on eleven compounds of Cr to Ni, VASP's U, which acts on other orbitals than our DFT code's, gave the d states 1 to 9 points more of the valence edge, in one made the lowest empty state another band's, and moved the d states' centre up by up to 0.4 eV and the anion's p down by up to 0.6 in the five where those were compared, while another choice of orbitals often changes a share by 10 to 60% of itself."}, "notes": ["Our DFT code projects the states on free atoms' orbitals, made orthogonal by Löwdin's method, and our own script averages over energy, so counts and shares are approximate.", "A shell's centre is the mean energy of the middle 80% of its filled states, over all its element's atoms, and its marks are the means around their 10% and 90% points. Its count includes its share of the bonds, so a formally empty shell has one too.", "What a shell has below the lowest energy that is counted, as in the 2s bands of N, O and F, is left out, so its count can be short.", "Energies are from the valence-band top, and states are counted down to −12 eV. A shell may have gaps between its marks, so its centre is a mean and needn't be a level. Weight in a distant band can pull a mark far out, and the centre too.", "The U lowers the filled states of the shell that it acts on and raises the empty ones, so these figures depend on its size.", "The shares of the highest filled and the lowest empty state are means over any states that are degenerate with them. Those within 0.3 eV can differ, since a flatter band nearby can outweigh that state.", "The rest of the states lies in shells that aren't named, such as most elements' outer s, or in no orbital, as between the atoms. Most metals' empty p shells aren't projected on, so their neighbours' counts and shares take in part of that weight.", "The remaining notes are on the crystal's structure and ground state.", "r²SCAN+U+rVV10 can choose the wrong magnetic order, or give one to a crystal that really has none.", "A U can give moments to a compound with one d electron that really has none, as it does the metal SrVO₃, and VO₂, whose ions really pair."], "caution": "The crystal's structure or ground state is in some doubt; see the notes after the results.", "structure": {"cell": {"a": 7.227, "b": 9.188, "c": 5.984}, "sites": [["V", "2a", 0, 0.2135, -0.0122], ["H", "4b", 0.1084, 0.3193, 0.4061], ["H", "4b", 0.1562, 0.989, 0.1863], ["H", "4b", 0.1783, 0.4658, 0.989], ["H", "4b", 0.19, 0.8821, 0.6889], ["H", "4b", 0.2378, 0.6396, 0.3048], ["S", "2a", 0, 0.741, 0.0248], ["O", "2a", 0, 0.1628, 0.7338], ["O", "2a", 0, 0.3332, 0.3114], ["O", "2a", 0, 0.8193, 0.8099], ["O", "2a", 0, 0.8418, 0.2163], ["O", "4b", 0.1676, 0.6466, 0.0387], ["O", "4b", 0.1935, 0.0824, 0.1209], ["O", "4b", 0.2058, 0.3631, 0.9552]], "relaxed_in": "r²SCAN+U+rVV10 (U = 1 eV on V)", "starting_structure": "a calculated one from the Materials Project"}, "values": {"filled_shells": {"V 3d": {"electrons_per_atom": 3.0, "centre_eV": -2.64, "lower_mark_eV": -5.8, "upper_mark_eV": 0.0}, "H 1s": {"electrons_per_atom": 0.4, "centre_eV": -8.01, "lower_mark_eV": -9.4, "upper_mark_eV": -5.2}, "S 3p": {"electrons_per_atom": 1.2, "centre_eV": -6.8, "lower_mark_eV": -8.6, "upper_mark_eV": -4.6}, "O 2p": {"electrons_per_atom": 4.9, "centre_eV": -4.18, "lower_mark_eV": -8.3, "upper_mark_eV": -1.6}}, "shares_within_0.3_eV_of_the_valence_band_top_percent": {"V 3d": 84, "O 2p": 13, "H 1s": 2, "the rest": 1}, "shares_within_0.3_eV_of_the_conduction_band_bottom_percent": {"V 3d": 68, "O 2p": 28, "H 1s": 1, "the rest": 3}, "shares_of_the_highest_filled_state_percent": {"V 3d": 83, "O 2p": 15, "H 1s": 1, "the rest": 1}, "shares_of_the_lowest_empty_state_percent": {"V 3d": 68, "O 2p": 27, "H 1s": 2, "the rest": 3}, "other_spins_edge_below_the_valence_band_top_eV": 1.13, "other_spins_edge_above_the_conduction_band_bottom_eV": 0.76, "top_and_bottom_have_opposite_spins": false}, "ground_state": {"method": "r²SCAN+U+rVV10", "program": "our DFT code", "energy_above_hull_meV_per_atom": 1, "magnetic_order": "ferromagnetic", "kind_of_order_is_decided_in_this_method": false}, "notes_on_the_results": {"notes": ["The remaining notes are on the crystal's structure and ground state.", "The magnetic order is undecided, since the lowest states are too close to rank with confidence.", "The electrons with a U may settle in several states, and this is the lowest that a search found in this cell."]}, "run_times": {"this_property": ["Our DFT code, r²SCAN+U+rVV10 single point with density of states (44 atoms, 60 k-points, 480-point k-mesh for the density of states, spin-polarised): 3.4 min on 16 vCPUs (AMD EPYC)."]}}